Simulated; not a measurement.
{"formula": "Sc2Rh3Si", "space_group": "P6_3/mmc", "property": "electric field gradients and quadrupole couplings", "method": {"name": "r²SCAN", "program": "dft", "known_error": "In our tests on 74 crystals, 83 quadrupole couplings of various elements lay typically 10% from the measured ones, and within 25% four times in five, though small ones can be far off."}, "notes": ["The gradients are for atoms at rest. Vzz is the tensor's principal value of largest size. A coupling is the size of eQVzz/h, for the isotope's tabulated quadrupole moment Q (Stone, IAEA, INDC(NDS)-0833, 2021)."], "caution": "Some of these results are doubtful; see the notes after them.", "values": {"sites": {"Sc": {"Vzz_1e21_V_per_m2": 0.87, "asymmetry": 0.0, "Vzz_axis": "along c (towards a neighbouring Sc)", "isotope": "45Sc", "quadrupole_coupling_size_MHz": 4.64, "highest_NQR_line_MHz": 0.994}, "Rh": {"Vzz_1e21_V_per_m2": -10.5, "asymmetry": 0.86}, "Si": {"Vzz_1e21_V_per_m2": -2.91, "asymmetry": 0.0}}}, "structure": {"cell": {"a": 5.375, "c": 7.502}, "sites": [["Sc", "4f", "1/3", "2/3", 0.0584], ["Rh", "6h", 0.8314, 0.6628, 0.25], ["Si", "2a", 0, 0, 0]], "relaxed_in": "r²SCAN", "starting_structure": "a calculated one from the Alexandria database"}, "ground_state": {"method": "r²SCAN", "program": "dft", "energy_above_hull_meV_per_atom": 50, "magnetic_order": "none"}, "notes_on_the_results": {"notes": ["At Rh and Si, a coarser mesh of k-points may change the gradient by up to a quarter, or by 0.04 × 10²¹ V/m² where it is small.", "Where the asymmetry is near 1, Vzz's sign and axis say little."]}, "run_times": {"this_property": ["r²SCAN single point with electric field gradients (12 atoms, 1,296 k-points): 6 s on 16 vCPUs (AMD EPYC).", "r²SCAN single point with electric field gradients (12 atoms, 567 k-points): 14 s on 4 vCPUs (AMD EPYC).", "Together these used 2.5 vCPU-minutes."]}}